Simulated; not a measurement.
{"formula": "Zr3TiN", "space_group": "C2/m", "property": "relaxed structure and formation energy", "method": {"name": "r²SCAN", "program": "dft", "known_error": "On compounds other than oxides and halides in our tests, it missed measured formation enthalpies by 0.06 eV per atom and volumes by 1.6% on average. Its competing phases and elements may have used one too. Put on one zero, their energies agreed within 0.13 meV per atom in nine of ten, but about one magnetic run in fifty ended in another state."}, "notes": ["A learned potential took the relaxation's first steps, and DFT finished it. No distortion of lower symmetry was looked for, except any that an order of spins or orbitals brings, so the crystal may be unstable against one.", "The hull is built from a list of measured and predicted phases of these elements, in the same method. Most of those were relaxed by a learned potential and then loosely by DFT, which in a few left the potential's cell as it was.", "In our tests the cohesive energies of 22 transition metals missed by 0.4 eV per atom on average, and a compound carries its elements' errors in proportion.", "The states at the Fermi level are averaged over about 0.1 eV.", "A label such as Zr1 counts that element's sites, in the structure's order.", "The formation energy is relative to ω-Zr (lower in r²SCAN than its usual form), ω-Ti (lower in r²SCAN than its usual form) and N₂ molecules.", "Our list of phases has no other structure of this formula, so none was compared.", "r²SCAN can give a metal moments that are too large, or that the real one lacks, and can choose the wrong order."], "caution": "Some of these results are doubtful; see the notes after them.", "structure": {"cell": {"a": 7.331, "b": 10.107, "c": 6.07, "beta": 124.83}, "sites": [["Zr", "4i", 0.0729, 0, 0.3114], ["Zr", "8j", 0.2488, 0.2243, 0.7525], ["Ti", "4i", 0.4357, 0, 0.1745], ["N", "4i", 0.2581, 0, 0.7589]], "relaxed_in": "r²SCAN", "before_relaxation": {"source": "a calculated one from the Alexandria database", "space_group": "C2/m", "cell": {"a": 7.566, "b": 9.942, "c": 6.057, "beta": 126.05}, "sites": [["Zr", "4i", 0.0606, 0, 0.3007], ["Zr", "8j", 0.2495, 0.2294, 0.7521], ["Ti", "4i", 0.4463, 0, 0.1868], ["N", "4i", 0.261, 0, 0.7623]]}}, "values": {"formation_energy_eV_per_atom": -0.782, "energy_above_hull_meV_per_atom": 76, "cohesive_energy_eV_per_atom": 6.09, "band_gap_eV": 0.0, "states_at_fermi_level_per_eV_per_atom": 0.72, "unenhanced_sommerfeld_coefficient_mJ_per_K2_per_mol_of_atoms": 1.7, "density_g_per_cm3": 6.04, "volume_Å3_per_atom": 18.46, "magnetic_order": "antiferromagnetic", "kind_of_order_is_decided_in_this_method": false, "net_moment_μB_per_formula_unit": 0.0, "dimensions_of_bonding": 3, "is_polar": false, "nearest_neighbours_Å": {"Ti–N": 2.04, "Zr–N": 2.21}, "neighbours": {"Zr1": "2 N at 2.21 and 2.24 Å (94° apart), 8 Zr at 3.03 to 3.29 Å and 3 Ti (1 at 3.14, 1 at 3.17 and 1 at 3.21 Å)", "Zr2": "1 N at 2.27 Å, 9 Zr (7 at 3.04 to 3.19 and 2 at 3.70 Å) and 3 Ti (1 at 3.08, 1 at 3.09 and 1 at 3.24 Å)", "Ti": "2 N at 2.04 and 2.08 Å (96° apart), 2 Ti at 2.77 and 3.50 Å and 9 Zr at 3.08 to 3.24 Å", "N": "2 Ti at 2.04 and 2.08 Å and 4 Zr (1 at 2.21, 1 at 2.24 and 2 at 2.27 Å) [NTi₂Zr₄ octahedron, angles 84 to 95°]"}, "lowest_mixture_of_other_formulas": [{"formula": "Zr4N", "space_group": "Cmce", "share_of_atoms": 0.5, "formation_energy_eV_per_atom": -0.83, "structure_is_from": "Alexandria"}, {"formula": "ZrTi2N", "space_group": "Cmmm", "share_of_atoms": 0.4, "formation_energy_eV_per_atom": -1.107, "structure_is_from": "Alexandria"}, {"formula": "Zr", "share_of_atoms": 0.1}], "energy_above_that_mixture_meV_per_atom": 76}, "notes_on_the_results": {"notes": ["The magnetic order is undecided, since the lowest states are too close to rank with confidence."]}, "run_times": {"relaxation_and_ground_state": ["The learned potential PET-MAD, first guess at the structure, which DFT may not use (10 atoms): 11 s on 4 vCPUs (AMD EPYC).", "r²SCAN single point, 12 runs: from 7 s (10 atoms, 192 k-points, light settings) to 3.4 min (20 atoms, 108 k-points, spin-polarised, light settings) on 4 vCPUs, summing to 14 min.", "r²SCAN single point, 4 runs (spin-polarised): from 17 s (10 atoms, 192 k-points, light settings) to 37 s (20 atoms, 256 k-points) on 16 vCPUs, summing to 94 s.", "r²SCAN relaxation (10 atoms, 6×6×6 k-mesh, spin-polarised, 5 steps): 46 s on 4 vCPUs (AMD EPYC 9R45).", "r²SCAN relaxation (10 atoms, 8×8×8 k-mesh, spin-polarised, 4 steps): 5 s on one H100 GPU.", "r²SCAN relaxation (20 atoms, 100 k-points, spin-polarised, 5 steps): 24 s on 16 vCPUs (AMD EPYC).", "r²SCAN single point, 2 runs (20 atoms, 96 k-points, spin-polarised, light settings): 4.3 to 5.5 min each on 4 vCPUs.", "r²SCAN single point with band energies (20 atoms, 256 k-points, bands at 205 k-points, spin-polarised): 2.8 min on 16 vCPUs (Intel Xeon).", "Together these used 2.9 vCPU-hours and 5 s of an H100."]}}